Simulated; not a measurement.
{"formula": "YSnF7", "space_group": "P2_1", "property": "band gap", "method": {"name": "HSE06, without phonons or spin–orbit coupling, but for the values that name the coupling", "program": "dft"}, "notes": ["The change that spin–orbit coupling makes to the gap is from HSE06 made self-consistent with it.", "Coordinates of k are in the reciprocal axes of the conventional cell.", "The remaining notes are on the crystal's structure and ground state.", "A real form can lie above another if it is made at high pressure or temperature. DFT can also misrank two forms, as r²SCAN puts rutile above anatase, and hcp Co above bcc."], "caution": "The crystal's structure or ground state is in some doubt; see the notes after the results.", "values": {"band_gap_eV": 7.5, "gap_type": "direct", "valence_top_at": "Γ", "conduction_bottom_at": "Γ", "least_direct_gap_eV": 7.5, "band_gap_with_spin_orbit_eV": 7.5, "least_direct_gap_with_spin_orbit_eV": 7.5}, "structure": {"cell": {"a": 5.962, "b": 5.681, "c": 8.134, "beta": 102.74}, "sites": [["Y", "2a", 0.1563, 0, 0.1884], ["Sn", "2a", 0.3123, -0.0084, 0.7258], ["F", "2a", 0.0553, 0.2149, 0.706], ["F", "2a", 0.0384, 0.2972, 0.0192], ["F", "2a", 0.1074, 0.7143, 0.708], ["F", "2a", 0.2666, 0.9982, 0.4797], ["F", "2a", 0.3691, 0.991, 0.973], ["F", "2a", 0.4546, 0.7439, 0.2591], ["F", "2a", 0.4339, 0.2673, 0.2674]], "relaxed_in": "r²SCAN", "starting_structure": "a measured one from the Crystallography Open Database"}, "ground_state": {"method": "r²SCAN", "program": "dft", "energy_above_hull_meV_per_atom": 8, "band_gap_eV": 6.06, "band_gap_with_spin_orbit_eV": 6.06, "magnetic_order": "none"}, "notes_on_the_results": {"notes": ["The valence bands are as high at the zone-boundary point k = (0.5, 0, 0), to within 0.01 eV.", "The remaining notes are on the crystal's structure and ground state.", "The crystal lies 8 meV per atom above another structure of this formula, one from the Materials Project in space group P2_1/c."], "on_the_method": {"known_error": "In our tests on 19 halides to which it gave over 6 eV, HSE06 was 2 eV narrower than the measured gap on average."}}, "run_times": {"this_property": ["HSE06 single point (18 atoms, 24 k-points): 16 s on 16 vCPUs (AMD EPYC).", "HSE06 single point with band energies (18 atoms, 18 k-points, bands at 1 k-point): 15 s on 16 vCPUs (AMD EPYC).", "HSE06+SOC single point with band energies (18 atoms, 18 k-points, bands at 1 k-point): 2.1 min on 16 vCPUs (AMD EPYC).", "Together these used 42 vCPU-minutes."]}}